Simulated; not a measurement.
{"material": "amorphous SiO₂/largely crystalline HfO₂ with an oxide layer of 75% Ta and 25% B", "family": "dipole layers between amorphous silica and largely crystalline hafnia", "design": {"dopant": "Ta", "codopant": "B", "share": 25}, "added_cations_1e14_per_cm2": {"B": 1.81, "Ta": 5.44}, "method": "Learned potentials made this structure. NEP89 quenched the two films, and PET-MAD relaxed them, and then, with every mass set to 25 u, melted the middle of the stack at 5000 K, held it at 3200 K for 4.5 ps, cooled it to 1400 K in 9 ps and then to 100 K, and relaxed it. r²SCAN at 500 eV (PAW, Γ point, dipole correction) then relaxed it for up to 12 steps, towards 0.12 eV/Å. Atoms tagged 0 stayed where the potentials put them, and those tagged 2 moved as one body. The undoped stacks' and crystalline oxides' values were calculated beforehand in the DFT code, with the same PAW files. A threshold shift is the vacuum step of a blank, which is the same stack with a layer of HfO₂, less this stack's.", "check_against_measurements": "This method missed its check: for six elements, differences between mean shifts were 0.32 V off, where 0.25 was allowed and predicting no change gives 0.44. That supports a large change's direction, and not its size. The other quantities are unchecked.", "limits": "There is no silicon channel, gate metal or fixed charge, and the layer was put at the interface by hand. The potentials have no explicit long-range electrostatics. PET-MAD's energies favour large dipoles more than r²SCAN's do, so it probably exaggerates differences between layers. The slab's free faces can set its gap. The melt's height is fixed by an assumed volume for each oxide, which the added thickness mostly repeats.", "note": "This is one small glass. Its step scatters from glass to glass by 0.6 to 1.2 V, depending on the layer, so only the mean of many is a prediction. A state's shares are as the DFT code divides it among the atoms, and another division would give other shares.", "zero_of_the_shifts": "The blank only adds HfO₂ to HfO₂, which should shift nothing, yet its vacuum step lies 0.26 ± 0.05 V from that of the stack with no layer, for an unknown cause. So the zero of these shifts is unsure by about that much, and those from the blank were mostly more negative than the measured ones. This layer's mean shift is negative from the blank and positive from the stack with no layer, so the calculation doesn't show which way it moves a threshold.", "threshold_shift_of_all_cells_V": {"mean": -0.189, "standard_error": 0.071, "cells": 127, "mean_from_the_stack_with_no_layer": 0.075}, "r2SCAN": {"vacuum_step_hafnia_less_silica_eV": -1.966, "slab_gap_eV": 3.734, "highest_filled_state_shares": {"O": 0.95, "Si": 0.03, "Hf": 0.01, "B": 0.0, "Ta": 0.01}, "lowest_empty_state_shares": {"O": 0.49, "Si": 0.0, "Hf": 0.5, "B": 0.0, "Ta": 0.01}, "threshold_shift_V": 1.17, "largest_force_left_eV_per_angstrom": 1.24, "dopants": {"B": {"effective_coordination_number": 2.94, "oxygen_bond_angstrom": 1.367, "share_of_its_oxygens_on_Si": 0.0, "share_of_its_oxygens_on_Hf": 1.0}, "Ta": {"effective_coordination_number": 4.78, "oxygen_bond_angstrom": 1.926, "share_of_its_oxygens_on_Si": 0.15, "share_of_its_oxygens_on_Hf": 0.74}}, "Si_O_Si_bridges": 44, "oxygens_on_one_Si": 8, "O_O_bonds": 0}, "structure_from_the_learned_potentials": {"cell_angstrom": [10.5, 10.5, 29.0], "elements": "O Si O O Si O O O Si O O O Si Si O O Si O O Si Si Si O O O O O O O Si Si O O Si O Si Si O Si O O O O O O O Si O O Si O Si O Si O Si O O O Si O O O Si O O Si Si O O O O O O Hf O O Hf O Hf O Hf O O Hf O O O O O O Hf O O Hf Hf O O Hf O Hf O O O O O O Hf Hf Hf O Hf O Hf Hf O Hf O O O O Hf O O O Hf Hf O O Hf O O O Hf O O Hf O O O Hf O O O O B O Ta Ta B O Ta O O O Ta O Ta O O O O O O O O Ta O O O", "tags": "11101001111001111000000001101101110011010000100011111010011010010000101122212222121121212211212111112211211111222112112211221221122212111222122111111111111111111111111111", "positions_angstrom": [[9.282, 10.032, 10.186], [9.114, 9.047, 11.547], [5.992, 6.187, 8.894], [5.727, 4.44, 7.115], [4.125, 9.677, 13.545], [9.86, 3.636, 5.715], [4.069, 10.345, 7.454], [7.527, 1.701, 10.848], [1.816, 2.84, 13.117], [6.852, 3.838, 9.471], [3.123, 10.406, 12.452], [3.89, 1.062, 5.111], [5.192, 7.603, 5.899], [6.201, 0.865, 10.508], [1.109, 4.516, 9.792], [3.19, 5.841, 8.985], [1.561, 5.926, 9.086], [2.062, 2.992, 5.464], [9.553, 6.292, 5.873], [6.739, 4.906, 8.273], [4.602, 10.347, 5.909], [10.162, 10.208, 6.341], [0.714, 2.523, 7.652], [4.682, 3.587, 5.027], [3.867, 2.398, 7.37], [8.261, 9.362, 12.875], [1.562, 1.756, 14.263], [0.279, 1.008, 5.544], [8.815, 2.186, 8.63], [8.685, 8.825, 9.162], [3.622, 2.554, 5.75], [1.052, 7.073, 10.099], [6.274, 8.211, 15.622], [5.536, 8.403, 11.083], [6.201, 0.14, 6.076], [4.479, 6.776, 8.743], [0.747, 7.168, 11.697], [0.473, 1.942, 10.12], [4.22, 1.172, 8.396], [3.273, 0.925, 9.736], [7.399, 4.626, 5.139], [4.439, 8.884, 5.201], [8.222, 4.952, 7.586], [5.248, 6.187, 5.105], [5.717, 1.277, 9.0], [1.017, 6.368, 7.581], [5.783, 4.693, 5.522], [9.318, 7.638, 8.209], [0.486, 3.44, 12.347], [0.269, 3.468, 10.715], [3.614, 8.64, 14.7], [3.487, 1.084, 11.368], [3.984, 1.942, 16.083], [8.778, 4.847, 6.04], [6.316, 9.745, 10.619], [7.301, 9.563, 6.579], [8.658, 9.953, 5.8], [4.244, 8.221, 17.595], [4.908, 8.648, 12.552], [10.303, 7.266, 6.965], [5.076, 1.332, 11.564], [10.142, 0.188, 7.895], [4.367, 7.405, 7.27], [8.085, 2.888, 9.891], [7.586, 9.566, 8.182], [0.325, 8.695, 6.311], [10.347, 1.604, 8.663], [0.586, 2.57, 6.036], [9.199, 3.814, 10.593], [6.732, 8.081, 6.176], [8.471, 7.908, 10.512], [4.505, 7.932, 9.922], [8.74, 9.502, 21.958], [5.24, 6.779, 22.158], [1.741, 8.253, 23.543], [3.729, 8.314, 20.022], [3.482, 1.857, 23.967], [10.487, 0.417, 22.437], [5.233, 4.25, 21.961], [10.487, 5.666, 22.444], [7.483, 0.142, 15.562], [5.242, 8.252, 23.548], [10.39, 0.694, 20.287], [7.074, 10.292, 20.246], [6.988, 0.415, 22.444], [3.558, 5.315, 20.255], [6.986, 1.855, 23.972], [6.242, 8.003, 19.412], [10.49, 9.548, 23.91], [1.738, 6.778, 22.156], [5.478, 0.169, 17.712], [8.106, 8.522, 20.172], [1.737, 1.529, 22.151], [7.434, 4.361, 18.46], [8.734, 3.002, 23.548], [10.271, 6.854, 18.532], [8.97, 7.866, 16.731], [2.049, 2.671, 19.237], [8.879, 3.5, 16.901], [10.014, 5.153, 17.327], [1.734, 3.001, 23.545], [6.993, 9.548, 23.921], [8.344, 6.526, 19.212], [0.778, 7.49, 16.738], [3.49, 7.109, 23.967], [0.114, 8.618, 11.992], [3.618, 0.482, 20.266], [3.33, 5.824, 13.446], [8.128, 8.862, 14.854], [1.628, 4.506, 19.82], [10.487, 1.854, 23.968], [3.488, 5.666, 22.442], [8.739, 6.779, 22.156], [1.874, 1.924, 16.225], [1.809, 0.794, 19.455], [8.737, 1.532, 22.155], [5.77, 3.625, 20.049], [2.899, 6.307, 15.459], [3.492, 9.551, 23.919], [10.491, 7.106, 23.972], [7.162, 2.417, 20.461], [4.543, 6.841, 19.149], [5.245, 9.5, 21.962], [5.238, 1.528, 22.158], [4.885, 5.787, 17.215], [8.741, 8.252, 23.545], [6.987, 5.664, 22.446], [9.798, 8.643, 19.317], [0.182, 5.865, 20.314], [3.487, 0.415, 22.441], [6.978, 4.297, 23.922], [1.744, 9.5, 21.958], [8.542, 1.797, 18.107], [5.234, 3.003, 23.547], [1.771, 5.871, 18.295], [6.487, 5.54, 20.192], [5.122, 9.756, 19.531], [8.729, 4.252, 21.964], [6.992, 7.105, 23.973], [1.735, 4.25, 21.962], [4.658, 3.75, 16.772], [10.48, 4.297, 23.918], [3.483, 4.3, 23.919], [0.321, 5.5, 14.785], [2.607, 4.081, 13.774], [7.508, 5.484, 19.204], [4.659, 3.145, 18.569], [4.63, 7.49, 15.939], [5.824, 0.904, 16.034], [10.17, 8.096, 16.118], [5.223, 6.092, 14.424], [9.186, 5.295, 13.698], [10.187, 6.04, 12.215], [7.655, 4.588, 12.622], [4.736, 5.194, 12.128], [8.974, 2.002, 19.856], [6.4, 2.744, 16.267], [1.383, 5.526, 16.337], [2.672, 2.374, 11.829], [0.088, 2.652, 16.559], [2.152, 6.969, 12.448], [8.007, 6.719, 14.02], [2.503, 3.937, 16.584], [1.818, 0.439, 17.566], [5.04, 0.231, 14.374], [8.635, 4.046, 15.022], [6.329, 5.864, 12.811], [6.481, 7.145, 11.497], [10.09, 3.397, 19.728], [10.149, 8.812, 14.981]]}, "structure_after_r2SCAN": {"cell_angstrom": [10.5, 10.5, 29.0], "elements": "O Si O O Si O O O Si O O O Si Si O O Si O O Si Si Si O O O O O O O Si Si O O Si O Si Si O Si O O O O O O O Si O O Si O Si O Si O Si O O O Si O O O Si O O Si Si O O O O O O Hf O O Hf O Hf O Hf O O Hf O O O O O O Hf O O Hf Hf O O Hf O Hf O O O O O O Hf Hf Hf O Hf O Hf Hf O Hf O O O O Hf O O O Hf Hf O O Hf O O O Hf O O Hf O O O Hf O O O O B O Ta Ta B O Ta O O O Ta O Ta O O O O O O O O Ta O O O", "tags": "11101001111001111000000001101101110011010000100011111010011010010000101122212222121121212211212111112211211111222112112211221221122212111222122111111111111111111111111111", "positions_angstrom": [[9.306, 10.036, 10.145], [9.076, 9.091, 11.504], [5.994, 6.19, 8.896], [5.727, 4.44, 7.115], [3.972, 9.81, 13.441], [9.86, 3.636, 5.715], [4.069, 10.345, 7.454], [7.499, 1.716, 10.858], [1.781, 2.87, 13.076], [6.833, 3.83, 9.461], [2.944, 10.452, 12.333], [3.89, 1.062, 5.111], [5.192, 7.603, 5.899], [6.184, 0.872, 10.497], [1.087, 4.56, 9.784], [3.184, 5.85, 8.997], [1.558, 5.96, 9.079], [2.062, 2.992, 5.464], [9.553, 6.292, 5.873], [6.739, 4.906, 8.273], [4.602, 10.347, 5.909], [10.162, 10.208, 6.341], [0.714, 2.523, 7.652], [4.682, 3.587, 5.027], [3.867, 2.398, 7.37], [8.154, 9.525, 12.75], [1.415, 1.798, 14.199], [0.279, 1.008, 5.544], [8.807, 2.174, 8.634], [8.681, 8.825, 9.146], [3.622, 2.554, 5.75], [1.034, 7.137, 10.052], [6.196, 8.342, 15.348], [5.511, 8.47, 11.05], [6.201, 0.14, 6.076], [4.479, 6.776, 8.743], [0.688, 7.189, 11.642], [0.462, 1.976, 10.119], [4.22, 1.172, 8.396], [3.225, 0.972, 9.69], [7.399, 4.626, 5.139], [4.439, 8.884, 5.201], [8.222, 4.952, 7.586], [5.248, 6.187, 5.105], [5.706, 1.299, 8.998], [1.017, 6.368, 7.581], [5.783, 4.693, 5.522], [9.318, 7.638, 8.209], [0.476, 3.503, 12.313], [0.241, 3.511, 10.687], [3.466, 8.691, 14.508], [3.425, 1.129, 11.308], [3.758, 2.28, 15.984], [8.778, 4.847, 6.04], [6.336, 9.76, 10.536], [7.301, 9.563, 6.579], [8.658, 9.953, 5.8], [4.132, 8.566, 17.297], [4.893, 8.873, 12.48], [10.303, 7.266, 6.965], [5.024, 1.288, 11.542], [10.142, 0.188, 7.895], [4.367, 7.405, 7.27], [8.065, 2.884, 9.883], [7.586, 9.566, 8.182], [0.325, 8.695, 6.311], [10.347, 1.604, 8.663], [0.586, 2.57, 6.036], [9.168, 3.826, 10.578], [6.732, 8.081, 6.176], [8.422, 7.932, 10.5], [4.488, 7.955, 9.903], [8.618, 10.124, 21.79], [5.119, 7.401, 21.989], [1.62, 8.875, 23.375], [3.689, 8.973, 19.765], [3.361, 2.479, 23.798], [10.365, 1.038, 22.268], [5.112, 4.871, 21.792], [10.366, 6.287, 22.275], [7.218, 0.431, 15.366], [5.121, 8.874, 23.379], [10.172, 1.211, 20.142], [7.109, 10.96, 20.084], [6.867, 1.037, 22.276], [3.53, 5.929, 20.089], [6.864, 2.476, 23.804], [6.205, 8.712, 19.206], [10.369, 10.17, 23.742], [1.617, 7.4, 21.987], [5.3, 0.629, 17.603], [8.071, 9.063, 20.012], [1.615, 2.151, 21.983], [7.139, 4.954, 18.319], [8.613, 3.623, 23.38], [10.182, 7.336, 18.29], [8.915, 8.23, 16.591], [1.654, 3.259, 19.257], [8.826, 3.805, 17.038], [10.013, 5.54, 17.221], [1.613, 3.622, 23.376], [6.872, 10.17, 23.752], [8.259, 7.05, 19.044], [0.7, 7.857, 16.432], [3.368, 7.731, 23.798], [0.042, 8.62, 12.009], [3.488, 1.132, 20.156], [3.268, 5.814, 13.365], [7.968, 9.206, 14.719], [1.693, 5.174, 19.655], [10.365, 2.476, 23.8], [3.366, 6.287, 22.274], [8.618, 7.401, 21.988], [1.689, 2.19, 16.138], [1.613, 1.354, 19.443], [8.616, 2.154, 21.986], [5.597, 4.313, 19.764], [2.911, 6.391, 15.342], [3.371, 10.173, 23.75], [10.37, 7.728, 23.803], [6.867, 3.013, 20.328], [4.553, 7.471, 18.952], [5.124, 10.121, 21.794], [5.117, 2.15, 21.99], [4.8, 6.142, 17.21], [8.62, 8.874, 23.376], [6.866, 6.286, 22.277], [9.751, 9.124, 19.158], [0.073, 6.272, 20.116], [3.366, 1.037, 22.273], [6.856, 4.919, 23.753], [1.623, 10.122, 21.789], [7.971, 2.005, 17.828], [5.113, 3.625, 23.378], [1.728, 6.489, 18.132], [6.31, 6.263, 20.012], [5.033, 10.433, 19.481], [8.607, 4.873, 21.795], [6.87, 7.727, 23.804], [1.613, 4.872, 21.793], [4.405, 4.155, 16.544], [10.358, 4.919, 23.749], [3.362, 4.922, 23.75], [0.304, 5.665, 14.631], [2.589, 4.072, 13.807], [7.33, 6.087, 19.031], [4.45, 3.616, 18.398], [4.55, 7.652, 15.766], [5.594, 1.283, 15.878], [10.082, 8.506, 15.902], [5.166, 6.045, 14.417], [9.101, 5.371, 13.623], [10.128, 6.053, 12.105], [7.588, 4.585, 12.609], [4.688, 5.224, 12.079], [8.476, 2.204, 19.576], [6.084, 3.133, 15.992], [1.249, 5.863, 16.21], [2.687, 2.455, 11.806], [-0.113, 2.812, 16.554], [2.098, 6.964, 12.382], [7.966, 6.82, 13.87], [2.22, 4.219, 16.609], [1.737, 0.855, 17.604], [4.713, 0.444, 14.34], [8.578, 4.354, 15.128], [6.283, 5.883, 12.803], [6.409, 7.208, 11.533], [9.322, 3.723, 19.072], [10.0, 9.306, 14.836]]}, "run_times": ["melt and quench of 2 cells with the learned potential PET-MAD, 64 runs (170 atoms): 2,229 to 7,857 s each on 4 vCPUs (AMD EPYC, Intel Xeon).", "r²SCAN relaxation, 128 runs (170 atoms): 117 to 1,176 s each on 16 vCPUs (AMD EPYC, Intel Xeon).", "HSE06 single point, 4 runs (170 atoms): 427 to 1,407 s each on 16 vCPUs (AMD EPYC, Intel Xeon)."]}